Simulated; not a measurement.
{"formula": "BaLu2O4", "space_group": "Pnma", "property": "large polarons", "method": {"name": "r²SCAN, by Fröhlich's model and Feynman's solution of it, from the band masses, the Born charges and the vibrations at Γ", "program": "dft", "known_error": "In our tests on six simple semiconductors and halides, the electrons' coupling lay within 20% of the value that follows from measurements in five (listed by Devreese, arXiv:cond-mat/0004497) and was half of it in CuCl (whose measured phonon we took from memory), and holes, edges of d or f bands and compounds of Pb, Bi or Po weren't tested."}, "notes": ["r²SCAN puts lutetium's filled 4f level too high, which may make the holes too heavy. In our tests on 66 wide-gap oxides of Lu, their conductivity mass in r²SCAN was typically 1.5 times that on HSE06's bands, and in 20 it was over twice that.", "Masses are in electron masses, at the polar phonons' energy from each band edge, and α is the Fröhlich coupling. The model leaves out short-range forces, which can trap a carrier whatever its α.", "The remaining notes are on the crystal's structure and ground state.", "The gap in r²SCAN is typically 20 to 30% too narrow, by our tests."], "caution": "The crystal's structure or ground state is in some doubt; see the notes after the results.", "structure": {"cell": {"a": 10.3, "b": 3.379, "c": 11.931}, "sites": [["Ba", "4c", 0.2464, 0.25, 0.1499], ["Lu", "4c", 0.0724, 0.25, 0.3897], ["Lu", "4c", 0.0781, 0.25, 0.8922], ["O", "4c", 0.07, 0.25, 0.5738], ["O", "4c", 0.2907, 0.25, 0.8461], ["O", "4c", 0.3865, 0.25, 0.5179], ["O", "4c", 0.4805, 0.25, 0.2825]], "relaxed_in": "r²SCAN", "starting_structure": "a calculated one from the Materials Project"}, "values": {"electron_frohlich_coupling": 2.2, "electron_polaron_binding_meV": 144, "electron_polaron_mass_m_e": 0.97, "hole_frohlich_coupling": 4.49, "hole_polaron_binding_meV": 306, "hole_polaron_mass_m_e": null, "mean_longitudinal_polar_phonon_meV": 64}, "ground_state": {"method": "r²SCAN", "program": "dft", "energy_above_hull_meV_per_atom": 0, "magnetic_order": "none"}, "notes_on_the_results": {"notes": ["ε∞ is 4.11 and ε₀ is 17.4, and 1/ε∞ − 1/ε₀, as a mean over directions, is 0.186. The longitudinal polar modes that screen most lie at about 64 meV.", "Electrons, at Γ: the conductivity mass is 0.60, and α uses ⟨√m⟩² = 0.65. Summed over the polar modes, α is 2.20, and with a mean phonon of 64 meV the length √(ħ/2mω) is 9.6 Å. The polaron is bound by 144 meV, and its mass is 0.97. With the band's anisotropy, the coupling adds to the polaron's mass, to first order, as α = 2.43 would in a round band. By direction and band, the masses run from about 0.34 to 1.1 or more, so one mass stands for them only roughly.", "Holes, at Γ: the conductivity mass is 2.9, and α uses ⟨√m⟩² = 2.7. Summed over the polar modes, α is 4.49, and with a mean phonon of 64 meV the length √(ħ/2mω) is 4.7 Å. The polaron is bound by 306 meV, and its mass is 9.9. By direction and band, the masses run from about 1.8 to 7.0 or more, so one mass stands for them only roughly. So heavy a carrier, with so short a length, may really be a small polaron, which this model doesn't describe. The band is no ellipsoid, and by a rough estimate its warping could change the polaron's mass by over a fifth. So the polaron's mass counts as no value.", "Each band within 0.12 eV of an edge is calculated out to 0.4 Å⁻¹ from it, and interpolated smoothly between the calculated directions. The conductivity mass is from the carriers' mean squared speed in those bands, by Boltzmann's weights. Their kT is set to two fifths of the phonons' energy, so that a parabolic band's current would be carried at that energy.", "For the coupling and the range of masses, a band is taken as a parabola in each direction, which understates α and the polaron's mass where it flattens further out. Where it doesn't reach the phonons' energy, the parabola is fitted where it comes nearest to that, and is rough. In the coupling, a split-off band counts by its Boltzmann factor at 300 K, or is left out if it's over 0.04 eV away and flat in some direction. A polaron's mass is the conductivity mass times the factor that Feynman's whole solution gives for the ellipsoid that best fits its band.", "The remaining notes are on the crystal's structure and ground state.", "Learned potentials relaxed some other structures of this formula and put them higher, and DFT didn't calculate them, so one may still be lower."]}, "run_times": {"this_property": ["r²SCAN DFPT Γ-point phonons, permittivity and Born charges with their ground state (28 atoms, 24 k-points, 160-point k-mesh for the field's response in a reduced basis): 18 min on 16 vCPUs (AMD EPYC).", "r²SCAN single point with band energies (28 atoms, 24 k-points, bands at 56 k-points): 17 s on 16 vCPUs (AMD EPYC).", "Together these used 4.7 vCPU-hours."]}}